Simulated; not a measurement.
{"formula": "Cs3Tl(SO4)2", "space_group": "P-3m1", "property": "refractive index and optical absorption", "method": {"name": "r²SCAN by independent particles, moved to HSE06's gap, without excitons, local fields, phonons or spin–orbit coupling", "program": "dft", "known_error": "In our tests on 54 crystals with direct gaps over 1.2 eV, it missed the refractive index measured below the gap by 3% on average, while Abbe numbers were about a quarter too high, and absorption near the edge was often only half the measured."}, "notes": ["If p, d or f levels of Tl form a band edge, spin–orbit coupling mixes them, which can brighten a weak or forbidden transition, though not one that parity forbids.", "The onsets share the error of HSE06's gap. In our tests on 56 compounds of Tl, Pb or Bi, HSE06 without spin–orbit coupling missed the measured gap by 0.5 eV on average, and was usually too wide.", "The remaining notes are on the crystal's structure and ground state.", "The gap in r²SCAN is typically 20 to 30% too narrow, by our tests.", "With spin–orbit coupling a gap in r²SCAN is usually too narrow, so it needn't be nearer the real one than the gap without."], "caution": "Some of these results are doubtful; see the notes after them.", "structure": {"cell": {"a": 6.299, "c": 8.14}, "sites": [["Cs", "1a", 0, 0, 0], ["Cs", "2d", "1/3", "2/3", 0.316], ["Tl", "1b", 0, 0, 0.5], ["S", "2d", "1/3", "2/3", 0.7714], ["O", "2d", "1/3", "2/3", 0.9516], ["O", "6i", 0.205, 0.795, 0.7075]], "relaxed_in": "r²SCAN", "starting_structure": "a calculated one, made by putting other elements into a structure from the Materials Project or the Crystallography Open Database and relaxing it with the learned potential PET-OMat"}, "values": {"refractive_index_at_long_wavelengths": 1.66, "electronic_permittivity": 2.74, "refractive_index_at_589_nm": 1.67, "refractive_index_at_589_nm_by_polarisation": {"across c": 1.67, "along c": 1.68}, "birefringence_at_long_wavelengths": 0.007, "birefringence_at_589_nm": 0.007, "abbe_number": 53, "onset_of_direct_absorption_at_1_per_μm_eV": 6.38, "onset_above_band_gap_eV": 0.63, "onset_of_direct_absorption_at_10_per_μm_eV": 6.49, "direct_absorption_at_589_nm_per_μm": 0, "efficiency_of_an_ideal_solar_cell_0.5_μm_thick_by_direct_absorption_percent": 0.0}, "ground_state": {"method": "r²SCAN", "program": "dft", "energy_above_hull_meV_per_atom": 20, "magnetic_order": "none"}, "notes_on_the_results": {"notes": ["Every transition is moved up by 1.06 eV, which makes the least direct gap 5.97 eV, as in HSE06. The band gap in HSE06 is 5.76 eV, and without phonons nothing is absorbed between the two.", "The transition across r²SCAN's least direct gap, at A, is weak: its Kane energy 2|p|²/m is 0.19 eV, as a mean over polarisations (0.29 across c and 0.00 along c). That is summed over the 2 transitions within about 0.03 eV of the lowest. The first transition at that point whose mean Kane energy is 1 eV or more lies 0.66 eV higher.", "Direct absorption that is under 1 per μm, but can still matter in a thick piece, begins at the least direct gap of 5.97 eV.", "The polarisations' onsets lie close together: their spread, from where one reaches 1 per μm to where all do, is 0.03 eV.", "Up to 13 eV, the mean ε₂, smoothed by 0.1 eV, has 5 peaks, of which the lowest in energy and the most prominent are 1.9 at 6.8 eV, 2.6 at 7.8 eV, 2.2 at 8.5 eV and 1.7 at 9.8 eV.", "Spin–orbit coupling, which is left out, narrows the least direct gap by 0.45 eV, and may move the onsets by as much."]}, "run_times": {"this_property": ["HSE06 single point with band energies (14 atoms, 18 k-points, bands at 3 k-points): 14 s on 16 vCPUs (AMD EPYC).", "r²SCAN single point with independent-particle optics (14 atoms, 72 k-points, 105 bands, k·p interpolation between the k-points): 23 s on 4 vCPUs (AMD EPYC).", "r²SCAN single point with independent-particle optics (14 atoms, 72 k-points, 1 k-point for the optics, 32 empty bands): 20 s on 4 vCPUs (Intel Xeon).", "Together these used 6.6 vCPU-minutes."]}}